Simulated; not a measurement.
{"fragment": "HCOOH", "formula": "CH2O2", "covered_by": "I*, 6 in the cell, or 5.3 a nm²", "face": "Mo(110)", "about": "Part of a network of reactions for the thermal atomic layer deposition of Mo on itself. The slab was cut from the crystal at rev-vdW-DF2's lattice (a = 3.149 Å), and is 6.7 Å thick, with its lowest 50% of atoms held. In rev-vdW-DF2's tests of this slab with Cl, CO and an adatom, a finer k-mesh than the energies' moved an energy of adsorption by up to 0.03 eV (1.5%), a wider cell (where the site was the same) by 0.02 eV (0.8%), and more held layers by 0.02 eV (0.9%), where the percentages are of those energies' mean size. ", "method": "Plane-wave PAW DFT in our DFT code. rev-vdW-DF2 made the structures and vibrations, from starts that learned potentials proposed, and r²SCAN+rVV10, optB88-vdW and RPBE are single points on those structures. optB88-vdW is close kin to rev-vdW-DF2, so their agreement shows little. RPBE has no dispersion, so it binds large fragments too weakly, to the slab and to each other. A star marks what is adsorbed. Energies are electronic, with no zero-point energy unless they say so. PET-MAD ran with D3 dispersion. The slab is Mo64, with its lowest 32 atoms held, in a cell of 1.12 nm² by 22.5 Å, with a dipole correction. Its k-mesh is 2×2 shifted for structures and 3×3 for energies, which are extrapolated from a Gaussian smearing of 0.2 eV. Each energy had a search for lower electronic states. rev-vdW-DF2's also tested for a magnet, and the other methods have spin only where it found one. In a bond or a structure the slab's atoms are marked (s) and the layer's (l), and z is from the slab's highest atom under the layer alone. Atoms count as bonded within 1.22 times the sum of their covalent radii plus 0.1 Å, and hollows of different stacking aren't told apart. Wavenumbers are with the slab held still, so by the reduced mass the stretch of a bond to one of its atoms is too low, by up to about half where that atom is much the lighter. The layer is held still too, so the stretch of a heavy atom's bond to one of its light atoms can be several times too low. The layer's copies are spectators, and whatever the equation names is added to them. Every structure has that same count, which stay whole on the slab but are arranged anew, and its energy is taken against the layer alone, as its own search arranged it, which needn't be the lowest way. What is added can squeeze the spectators into the rest of a small cell, which can cost more than on a wide face at this coverage. Only a metal atom that is added, bare or in a complex, may bond to spectators, and not if one of its ligands is their like. Any other bond to one counts as another species, and so as another step. Whether such a layer would form, or last at a process's temperature, isn't tested here.", "the_layer_alone_in_rev-vdW-DF2": {"copies_by_their_bonds": {"I to 3 Mo": 6}}, "known_errors": ["Against 9 binding energies of H, O and small molecules on Ru, Rh and Ir, derived from measurements, the mean absolute error was 0.33 eV (29% of the mean size) in rev-vdW-DF2, 0.49 (43%) in r²SCAN+rVV10, 0.33 (29%) in optB88-vdW and 0.29 (25%) in RPBE. In rev-vdW-DF2, all of them were too strong. RPBE's error is mostly that of NH₃ and two alkanes, which it binds too weakly or not at all. In rev-vdW-DF2, 7 differences between them of over 0.2 eV (0.61 on average) were 25% off, and 100% had the right sign. So rev-vdW-DF2 missed our pass mark (0.2 eV and 25%, with differences under 50% off and 85% right in sign). Trends between faces are barely tested. No measured case had a halogen, a precursor or a large ligand, or was on Mo or a compound.", "That check is of clean faces. Among spectators only two values were checked, water's binding among O on Ru and CO's barrier to burning among O on Rh (with 0.44 of a layer, against the measured 0.5), and the mean absolute error was 0.18 eV (20% of the mean size) in rev-vdW-DF2, 0.33 (37%) in r²SCAN+rVV10, 0.18 (21%) in optB88-vdW and 0.27 (30%) in RPBE. These are too few for a pass.", "A lower arrangement may exist. A fragment that is no step's reactant has seldom had such a start.", "Of 161 random states and tops on covered faces, a search twice as long from another seed found one lower by over 0.1 eV for 29 (18%), by 1.12 eV at most, and only a higher one for 25. It found one for 1 of the 2 that had none.", "In 14 random cases with no spin in the narrower cells, VASP's r²SCAN+rVV10 gave the saddles' heights over their two ends within 0.008 eV of this program's on average (1.0% of their mean size), and 0.04 eV at worst."], "search": "The learned potential PET-MAD relaxed 72 starts, and then 32 changes to the lowest. Some were set aside, as it broke up (1 start). Another learned potential relaxed the lowest again. DFT relaxed 5 of the proposed structures.", "reaction": "HCOOH(g) → HCOOH*", "its_energy_eV": {"covered": {"rev-vdW-DF2": -0.84, "r²SCAN+rVV10": -1.09, "optB88-vdW": -0.82, "RPBE": 0.47, "range": "1.56 eV, 194% of their mean size (0.27 eV without RPBE)", "signs": "differ, but only by RPBE's"}, "clean": {"rev-vdW-DF2": -1.69, "r²SCAN+rVV10": -1.93, "optB88-vdW": -1.72, "RPBE": -0.67}}, "rise_from_the_clean_face_eV": {"rev-vdW-DF2": 0.85, "r²SCAN+rVV10": 0.85, "optB88-vdW": 0.91, "RPBE": 1.14, "range": "0.29 eV, 31% of their mean size (0.06 eV without RPBE)", "signs": "agree"}, "in_rev-vdW-DF2": {"bonded": "O to 2 Mo; C to 3 Mo; O to 1 Mo", "bonded_on_the_clean_face": "O to 2 Mo; C to 1 Mo; O to 1 Mo", "bonds_to_the_slab_Å": {"O1–Mo(s)": [2.1, 2.18], "C2–Mo(s)": [2.44, 2.49, 2.57], "O4–Mo(s)": [2.19]}, "own_bonds_Å": {"O1–C2": 1.4, "C2–H3": 1.1, "C2–O4": 1.47, "O4–H5": 0.99}, "bader_charge_e": -0.99, "bader_charges_e": {"O1": -1.1, "C2": 0.55, "H3": 0.06, "O4": -1.06, "H5": 0.56}, "work_function_eV": {"the_layer_alone": 4.17, "with_it": 4.15}, "wavenumbers_cm-1": "154 162 305 335 352 438 564 643 771 909 1128 1177 1251 2955 3276", "to_the_nearest_spectators_Å": ["H5–I(l) 2.63", "H3–I(l) 2.86", "O1–I(l) 3.43"], "structure_Å": "O1 0.00 0.00 1.59; C2 1.38 -0.08 1.79; H3 1.60 -0.72 2.65; O4 1.88 1.26 2.12; H5 1.12 1.80 2.48; Mo(s) 0.08 -1.36 -0.01; Mo(s) -0.79 1.29 0.01; Mo(s) 2.76 -1.17 0.02; Mo(s) 2.05 1.38 -0.06; I(l) -1.24 2.96 2.50; I(l) 3.98 -2.27 2.29; I(l) -0.24 -3.35 2.29"}, "run_times": ["a search for a fragment's layers with the learned potential PET-MAD (74 atoms): 528 s on 16 vCPUs (AMD EPYC).", "anneals by molecular dynamics, and relaxations with a learned potential, and not DFT (70 atoms): 91 s on one shared H100.", "relaxations with a learned potential, and not DFT, 2 runs (70 to 75 atoms): 1 s each on one shared H100.", "rev-vdW-DF2 relaxation of a slab in our DFT code, 9 runs (70 to 75 atoms): 46 to 141 s each on 16 vCPUs (AMD EPYC, Intel Xeon).", "rev-vdW-DF2 single point on a slab in our DFT code, with a search for lower electronic states, 3 runs (70 to 75 atoms): 26 to 443 s each on 16 vCPUs (AMD EPYC, Intel Xeon).", "a search for a fragment's poses with the learned potential PET-MAD (69 atoms): 295 s on 16 vCPUs (AMD EPYC).", "a search for a fragment's poses among spectators with the learned potential PET-MAD (75 atoms): 374 s on 16 vCPUs (Intel Xeon).", "r²SCAN+rVV10 single point on a slab in our DFT code, with a search for lower electronic states, 2 runs (70 to 75 atoms): 207 to 478 s each on 16 vCPUs (AMD EPYC, Intel Xeon).", "optB88-vdW single point on a slab in our DFT code, with a search for lower electronic states, 2 runs (70 to 75 atoms): 42 to 170 s each on 16 vCPUs (AMD EPYC, Intel Xeon).", "RPBE single point on a slab in our DFT code, with a search for lower electronic states, 2 runs (70 to 75 atoms): 35 to 69 s each on 16 vCPUs (AMD EPYC, Intel Xeon).", "rev-vdW-DF2 force constants of an adsorbate by finite differences in our DFT code (75 atoms): 456 s on 16 vCPUs (AMD EPYC)."]}